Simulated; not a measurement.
{"formula": "Zn2TiO4", "space_group": "Fd-3m", "property": "band gap under pressure", "method": {"name": "r²SCAN, from cells of slightly less and more volume with the shape and atoms relaxed, at 0 K", "program": "dft", "known_error": "In our tests of r²SCAN on nine mostly stiff crystals without moments, the gap's dE/d ln V was on average 1.0 eV from the measured one and its dE/dP 7 meV per GPa, though a soft crystal's error per GPa can be many times that."}, "notes": ["The remaining notes are on the crystal's structure and ground state.", "In a wide-gap oxide of Ti, V, Nb, Ta, Mo or W, the gap in r²SCAN is typically 0 to 15% below the measured edge of absorption, by our tests."], "caution": "Some of these results are doubtful; see the notes after them.", "values": {"gap_slope_with_pressure_meV_per_GPa": 9.2, "gap_slope_with_log_volume_eV": -1.7, "least_direct_gap_slope_with_log_volume_eV": -0.97, "hydrostatic_bulk_modulus_GPa": 185}, "measured": ["Measured on Zn2TiO4 (alloy, Fd-3m): bulk modulus 162 GPa (synchrotron XRD in a diamond-anvil cell)."], "structure": {"origin_choice": 2, "cell": {"a": 8.436}, "sites": [["Zn", "16c", 0, 0, 0], ["Ti", "8b", 0.375, 0.375, 0.375], ["O", "32e", 0.2491, 0.2491, 0.2491]], "relaxed_in": "r²SCAN", "starting_structure": "a calculated one from the Open Quantum Materials Database"}, "ground_state": {"method": "r²SCAN", "program": "dft", "energy_above_hull_meV_per_atom": 52, "band_gap_eV": 3.82, "magnetic_order": "none"}, "notes_on_the_results": {"notes": ["With 2% less and more volume (steps of 0.02 in ln V), and the shape and atoms relaxed, the pressure changes by +3.87 and −3.55 GPa, which is a bulk modulus of 185 GPa.", "The r²SCAN gap changes by +33 meV when squeezed and by −35 meV when stretched, so dE/d ln V is −1.70 eV and dE/dP is 9.2 meV per GPa.", "The least direct gap changes by +19 meV when squeezed and by −20 meV when stretched, so its dE/d ln V is −0.97 eV and its dE/dP is 5.2 meV per GPa.", "A slope of under 1 eV in the volume is within the method's error, so even its sign is unsure.", "The remaining notes are on the crystal's structure and ground state.", "Another structure of this formula, a measured one (COD 1544334) in space group P4_322, lies 39 meV per atom below the crystal."]}, "run_times": {"this_property": ["r²SCAN relaxation in a fixed cell, 3 runs (14 atoms, 7×7×7 k-mesh): from 6 s to 10 s (both of those: 3 steps) on 16 vCPUs (AMD EPYC), summing to 23 s.", "r²SCAN single point with band energies, 3 runs (14 atoms, 4×4×4 k-mesh, bands at 24 k-points): 6 to 7 s each on 4 vCPUs (AMD EPYC), summing to 20 s.", "Together these used 7.5 vCPU-minutes."]}}